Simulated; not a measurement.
{"formula": "BaSrBe2Cl8", "space_group": "R-3", "property": "spin–orbit splittings at the band edges", "method": {"name": "r²SCAN with spin–orbit coupling", "program": "dft", "known_error": "In our tests on 11 semiconductors with no atom heavier than tellurium, r²SCAN's split-off energies were typically 5% under the measured ones (in Carrier and Wei, arXiv:cond-mat/0403409), while its gaps are usually too narrow, and its spin splittings have had only one test against measurement (Sakano et al., arXiv:1205.3005)."}, "notes": ["The bands, and so the gap, were made self-consistent with spin–orbit coupling, with no atom moved.", "The crystal has an inversion, which with time reversal keeps every level twofold, so no band's spins are split.", "Coordinates of k are in the reciprocal axes of the conventional cell.", "The remaining notes are on the crystal's structure and ground state.", "The gap of a halide in r²SCAN+rVV10 is typically 25 to 35% too narrow, by our tests."], "caution": "Some of these results are doubtful; see the notes after them.", "structure": {"cell": {"a": 6.164, "c": 26.467}, "sites": [["Ba", "3a", 0, 0, 0], ["Sr", "3b", 0, 0, 0.5], ["Be", "6c", 0, 0, 0.257], ["Cl", "6c", 0, 0, 0.3325], ["Cl", "18f", 0.0041, 0.3807, 0.4347]], "relaxed_in": "r²SCAN+rVV10", "starting_structure": "a calculated one from the Alexandria database"}, "values": {"r²SCAN_gap_without_the_coupling_eV": 6.15, "r²SCAN_gap_with_the_coupling_eV": 6.11, "valence_top_at": "Γ", "conduction_bottom_at": "zone-boundary point k = (0, 0.5, 1)", "valence_spin_splitting_meV": 0, "valence_spin_splitting_coefficient_α_eV_Å": 0, "conduction_spin_splitting_meV": 0, "conduction_spin_splitting_coefficient_α_eV_Å": 0}, "ground_state": {"method": "r²SCAN+rVV10", "program": "dft", "energy_above_hull_meV_per_atom": 23, "magnetic_order": "none"}, "notes_on_the_results": {"notes": ["Without the coupling, the valence edge at Γ has three levels within 187 meV. With it, the second pair of levels there lies 65 meV lower than the first, and the third 228 meV lower. The closest fit to one threefold level has a split-off energy of 97 meV. That doesn't count as a value, since without the coupling another level lies only 132 meV beyond them, and may be among those pairs.", "Without the coupling, the conduction edge isn't a threefold level that lies clear of the other bands, so it gets no split-off energy."]}, "run_times": {"this_property": ["r²SCAN single point, 2 runs (12 atoms): 10 s (32 k-points) and 24 s (196 k-points) on 4 vCPUs (Intel Xeon).", "r²SCAN single point with band energies, 2 runs (12 atoms, 32 k-points): 15 s (bands at 26 k-points) and 37 s (bands at 51 k-points) on 4 vCPUs (Intel Xeon).", "r²SCAN+SOC single point with band energies (12 atoms, 32 k-points, with a search for the band edges over many further k-points): 22 s on 16 vCPUs (Intel Xeon).", "Together these used 12 vCPU-minutes."]}}